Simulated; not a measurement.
{"formula": "Gd3BiO7", "space_group": "Cmcm", "property": "altermagnetism and spin splitting", "method": {"name": "r²SCAN", "program": "dft", "known_error": "Its classing of a given order agreed with a second analysis for all 137 antiferromagnets in our tests, and r²SCAN overstated the largest splitting by 40% in the one metal that we set against photoemission (Yang et al., arXiv:2405.12575)."}, "notes": ["These values belong to the calculated collinear order, which may well not be the real one, and another order would have others.", "A mean splitting is over a k-mesh with points where symmetry allows no splitting, which in our tests made it typically 5% too low, and can hide most of a small one.", "The remaining notes are on the crystal's structure and ground state.", "The gap in r²SCAN is typically 20 to 30% too narrow, by our tests.", "r²SCAN can choose the wrong magnetic order, or give one to a crystal that really has none."], "caution": "The crystal's structure or ground state is in some doubt; see the notes after the results.", "structure": {"cell": {"a": 7.6, "b": 10.774, "c": 7.704}, "sites": [["Gd", "4a", 0, 0, 0], ["Gd", "8g", 0.2342, 0.2648, 0.25], ["Bi", "4b", 0, 0.5, 0], ["O", "4c", 0, 0.1366, 0.25], ["O", "4c", 0, 0.4202, 0.25], ["O", "4c", 0, 0.8698, 0.25], ["O", "16h", 0.2052, 0.3744, 0.5298]], "relaxed_in": "r²SCAN", "starting_structure": "a guess, made by putting other elements into another crystal's structure, and relaxing or resizing it with learned potentials"}, "values": {"is_altermagnet": true, "largest_spin_moment_within_a_sphere_μB": 6.89, "wave_type": "d", "mean_splitting_in_the_top_1_eV_of_filled_states_eV": 0.01, "mean_splitting_in_the_bottom_1_eV_of_empty_states_eV": 0.002, "largest_splitting_in_those_filled_states_eV": 0.064, "is_clearly_below_other_sorts_of_order": false, "best_other_order_less_best_altermagnet_meV_per_magnetic_atom": null}, "ground_state": {"method": "r²SCAN", "program": "dft", "energy_above_hull_meV_per_atom": 7, "magnetic_order": "antiferromagnetic", "kind_of_order_is_decided_in_this_method": false}, "notes_on_the_results": {"notes": ["In the calculated order, spins are opposed in all of the Gd2–Gd2 pairs at 3.56 Å and in half of the Gd1–Gd2 pairs at 3.77 Å. An element's sites are numbered as they come in the structure. The real crystal's pattern can be another.", "It is an altermagnet, of d-wave type. No translation or inversion takes one spin's atoms to the other's, but a twofold rotation does. So the two spins' bands are split, with a sign that changes across two surfaces through Γ. Of the orders that were searched, the best that isn't an altermagnet came out no higher than it. That compares the best order of each sort on the structure and k-points of the search's rougher runs, and so leaves out what each gains by relaxing.", "The splittings leave out spin–orbit coupling, and are between each band and the same band of the other spin at its k-point. The largest splitting found in the top 1 eV of the filled states is 0.064 eV, between −0.99 and −0.93 eV from the valence top, at a point near k = (0, 0.67, 0.25). Bands are paired in order of energy, which understates a splitting where they cross. Here k is in the reciprocal axes of the conventional cell.", "The remaining notes are on the crystal's structure and ground state.", "The crystal lies 7 meV per atom above another structure of this formula, one built by analogy with a form of Gd₃TaO₇, in space group P-1.", "The magnetic order is undecided, since the lowest states are too close to rank with confidence."]}}